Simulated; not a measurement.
{"formula": "Pa2MgIr2", "space_group": "P4/mbm", "property": "Bader charges", "method": {"name": "r²SCAN, with Bader's analysis of the density", "program": "our DFT code", "known_error": "In our tests on over 100 crystals, our DFT code's and VASP's mean charges of an element differed by 0.01 e in the median, and by about 0.3 e at most, in perchlorates, where our DFT code's match a calculation with all the electrons."}, "notes": ["A Bader charge is not an oxidation state: in a salt it's usually smaller, and in an alloy it also counts how the atoms share the space.", "Our own script averages the atoms' charges, and gives any maximum of the density on a bond between two like atoms of a non-metal or metalloid to those atoms.", "Electrons between the atoms, as in an electride, count as an atom's unless the density has a maximum there.", "The values leave out spin–orbit coupling.", "The remaining notes are on the crystal's structure and ground state.", "Few compounds of Pa have been made, so a missing competing phase is likelier than usual.", "DFT can miss strong correlation in the 5f bands of protactinium, so the real states at the Fermi level may be quite different."], "values": {"mean_charges_e": {"Pa": 1.44, "Mg": 1.23, "Ir": -2.06}, "mean_basin_volumes_Å3": {"Pa": 21.3, "Mg": 9.2, "Ir": 26.8}}, "structure": {"cell": {"a": 7.63, "c": 3.62}, "sites": [["Pa", "4g", 0.1684, 0.6684, 0], ["Mg", "2b", 0, 0, 0.5], ["Ir", "4h", 0.362, 0.862, 0.5]], "relaxed_in": "r²SCAN", "starting_structure": "a calculated one from the Open Quantum Materials Database"}, "ground_state": {"method": "r²SCAN", "program": "our DFT code", "energy_above_hull_meV_per_atom": 3, "magnetic_order": "none"}, "run_times": {"this_property": ["Our DFT code, r²SCAN single point with Bader charges (10 atoms, 448 k-points): 80 s on 4 vCPUs (Intel Xeon)."]}}